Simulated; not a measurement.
{"formula": "BiIn2Se4", "space_group": "Imma", "property": "electric field gradients and quadrupole couplings", "method": {"name": "r²SCAN+rVV10", "program": "dft", "known_error": "In our tests on 74 crystals, 83 quadrupole couplings of various elements lay typically 10% from the measured ones, and within 25% four times in five, though small ones can be far off."}, "notes": ["The gradients are for atoms at rest. Vzz is the tensor's principal value of largest size. A coupling is the size of eQVzz/h, for the isotope's tabulated quadrupole moment Q (Stone, IAEA, INDC(NDS)-0833, 2021, and for Bi arXiv:2503.19488). A site's number counts its element's sites in the structure's order. The gradients are calculated with harder PAW data than usual, which can change the gradients at elements other than Bi by about a tenth.", "Spin–orbit coupling is left out, which can move the gradients at and beside Bi and In. In our tests it moved some heavy elements' by next to nothing, and Bi's in Bi₂Se₃ by over half."], "caution": "Some of these results are doubtful; see the notes after them.", "structure": {"cell": {"a": 8.259, "b": 8.392, "c": 11.779}, "sites": [["Bi", "4a", 0, 0, 0], ["In", "4c", 0.25, 0.25, 0.25], ["In", "4e", 0, 0.25, 0.6334], ["Se", "8h", 0, 0.0226, 0.2491], ["Se", "8i", 0.2488, 0.25, 0.0105]], "relaxed_in": "r²SCAN+rVV10", "starting_structure": "a calculated one from the Alexandria database"}, "values": {"sites": {"Bi": {"Vzz_1e21_V_per_m2": -16.4, "asymmetry": 0.08, "Vzz_axis": "at 51° to its shortest bond (to Se)", "isotope": "209Bi", "quadrupole_coupling_size_MHz": 167, "highest_NQR_line_MHz": 27.9}, "In1": {"Vzz_1e21_V_per_m2": -2.1, "asymmetry": 0.11, "isotope": "115In", "quadrupole_coupling_size_MHz": 39.3, "highest_NQR_line_MHz": 6.54}, "In2": {"Vzz_1e21_V_per_m2": -1.75, "asymmetry": 0.76, "isotope": "115In", "quadrupole_coupling_size_MHz": 32.7, "highest_NQR_line_MHz": 5.19}, "Se1": {"Vzz_1e21_V_per_m2": 14.7, "asymmetry": 0.12}, "Se2": {"Vzz_1e21_V_per_m2": 13.3, "asymmetry": 0.14}}}, "ground_state": {"method": "r²SCAN+rVV10", "program": "dft", "energy_above_hull_meV_per_atom": 87, "magnetic_order": "none"}, "notes_on_the_results": {"notes": ["At Bi, a coarser mesh of k-points changes the gradient by 11%.", "Among the atoms of Bi, Vzz lies along 2 different directions.", "By Löwdin's projections, Bi's p orbital along the axis of Vzz holds 0.80 electrons, and the two across it 0.74 each on average. These counts move charge from anions to cations, so they compare only between sites with like neighbours, and to about 0.03 electron. In our tests an imbalance of under 0.2 electron followed the gradient poorly.", "At In1, In2, Se1 and Se2, a coarser mesh of k-points may change the gradient by up to a quarter, or by 0.04 × 10²¹ V/m² where it is small.", "The remaining notes are on the crystal's structure and ground state.", "The crystal lies 87 meV per atom above another structure of this formula, one built by analogy with a form of BiGa₂Se₄, in space group P4/nnc."]}, "run_times": {"this_property": ["r²SCAN+rVV10 single point with electric field gradients, 2 runs (14 atoms, 800 eV cutoff): 43 s (6×6×6 k-mesh) and 73 s (8×8×8 k-mesh) on 16 vCPUs (AMD EPYC).", "r²SCAN+rVV10 single point (14 atoms, 6×6×6 k-mesh): 22 s on 16 vCPUs (AMD EPYC).", "Together these used 37 vCPU-minutes."]}}